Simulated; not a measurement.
{"formula": "Cs3Sn2Br5Cl2", "space_group": "I4/mmm", "property": "refractive index and optical absorption", "method": {"name": "r²SCAN+rVV10 by independent particles, moved to HSE06's gap, without excitons, local fields, phonons or spin–orbit coupling", "program": "dft", "known_error": "In our tests on 54 crystals with direct gaps over 1.2 eV, it missed the refractive index measured below the gap by 3% on average, while Abbe numbers were about a quarter too high, and absorption near the edge was often only half the measured."}, "notes": ["The onsets share the error of HSE06's gap. In our tests on 31 oxides and halides of Zn, Cd, Ga, In, Ge, Sn or Sb, HSE06's gap was nearly always narrower than the measured one, by 0.55 eV on average.", "If this is a halide perovskite, its gap with the coupling is far too narrow: in our tests by 0.5 eV with germanium, and in static cubic cells by 1.1 to 2.1 with tin and 1.5 with lead.", "Coordinates of k are in the reciprocal axes of the conventional cell.", "The remaining notes are on the crystal's structure and ground state.", "With spin–orbit coupling a gap in r²SCAN+rVV10 is usually too narrow, so it needn't be nearer the real one than the gap without."], "caution": "Some of these results are doubtful; see the notes after them.", "values": {"refractive_index_at_long_wavelengths": 2.21, "electronic_permittivity": 4.89, "refractive_index_at_589_nm": 2.45, "refractive_index_at_589_nm_by_polarisation": {"across c": 2.62, "along c": 2.15}, "birefringence_at_long_wavelengths": 0.348, "birefringence_at_589_nm": 0.468, "abbe_number": null, "onset_of_direct_absorption_at_1_per_μm_eV": 1.3, "onset_above_band_gap_eV": 0.0, "onset_of_direct_absorption_at_10_per_μm_eV": 2.07, "direct_absorption_at_589_nm_per_μm": 12, "efficiency_of_an_ideal_solar_cell_0.5_μm_thick_by_direct_absorption_percent": 33.0}, "structure": {"cell": {"a": 5.774, "c": 28.54}, "sites": [["Cs", "2a", 0, 0, 0], ["Cs", "4e", 0, 0, 0.1827], ["Sn", "4e", 0, 0, 0.3962], ["Br", "2b", 0, 0, 0.5], ["Br", "8g", 0, 0.5, 0.0994], ["Cl", "4e", 0, 0, 0.3008]], "relaxed_in": "r²SCAN+rVV10", "starting_structure": "a calculated one from the Alexandria database"}, "ground_state": {"method": "r²SCAN+rVV10", "program": "dft", "energy_above_hull_meV_per_atom": 28, "magnetic_order": "none"}, "notes_on_the_results": {"notes": ["Every transition is moved up by 0.30 eV, which makes the least direct gap 1.30 eV, as in HSE06. That is also its band gap.", "The transition across r²SCAN+rVV10's least direct gap, at the zone-boundary point k = (0.5, 0.5, 0), is allowed: its Kane energy 2|p|²/m is 3.71 eV, as a mean over polarisations (5.6 across c and 0.00 along c). Another strong transition lies only 0.04 eV higher, and isn't counted.", "Some polarisation reaches 1 per μm at 1.30 eV, and at 2.21 eV all of them do, a spread of 0.91 eV. By axis, it is first reached at 1.30 eV across c and 2.21 eV along c.", "Up to 8 eV, the mean ε₂, smoothed by 0.1 eV, has 5 peaks, of which the lowest in energy and the most prominent are 1.8 at 1.5 eV, 3.6 at 2.9 eV, 3.4 at 3.7 eV and 2.9 at 5.4 eV.", "Light of 589 nm lies above the direct gap, so the index there is the real part of a complex one, which we haven't tested and which can change fast with the wavelength. The mean index doesn't rise from 656 nm to 486, where it is 2.34 and 2.27, so it has no Abbe number.", "Sunlight (AM1.5G) offers 35.9 mA/cm² above the band gap of 1.30 eV, of which a film 500 nm thick on a mirror, with no reflection at its front, absorbs 35.7. With only the radiative loss of a perfect absorber with that gap, a film's efficiency would be 33.0%.", "Spin–orbit coupling, which is left out, narrows the least direct gap by 0.22 eV, and may move the onsets by as much.", "The remaining notes are on the crystal's structure and ground state.", "At its size, the gap in r²SCAN+rVV10 is typically 20 to 40% too narrow, by our tests, and can be under half the real one."]}, "run_times": {"this_property": ["HSE06 single point with band energies (12 atoms, 49 k-points, bands at 2 k-points): 31 s on 16 vCPUs (Intel Xeon).", "r²SCAN+rVV10 single point with independent-particle optics (12 atoms, 49 k-points, 132 bands, k·p interpolation between the k-points): 71 s on 4 vCPUs (Intel Xeon).", "r²SCAN+rVV10 single point with independent-particle optics (12 atoms, 49 k-points, 1 k-point for the optics, 22 empty bands): 38 s on 4 vCPUs (Intel Xeon).", "Together these used 16 vCPU-minutes."]}}